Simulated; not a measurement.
{"formula": "Ca3Pd5Al6", "space_group": "Pmmn", "property": "orbital make-up of the electronic states", "method": {"name": "r²SCAN, with Löwdin's projections of the states", "program": "our DFT code", "known_error": "In our tests on 61 crystals, our DFT code and VASP agreed within 0.05 eV on a centre and 1 point on a share nine times in ten, but another choice of orbitals often changes a share by 10 to 60% of itself, and typically moves a centre by 0.1 eV, or by 0.3 for an early metal's d and 0.7 for a metal's p."}, "notes": ["Our DFT code projects the states on free atoms' orbitals, made orthogonal by Löwdin's method, and our own script averages over energy, so counts and shares are approximate.", "A shell's centre is the mean energy of the middle 80% of its filled states, over all its element's atoms, and its marks are the means around their 10% and 90% points. Its count includes its share of the bonds, so a formally empty shell has one too.", "Energies are from the Fermi level, and states are counted down to −12 eV, or −17 for Al 3p. A shell may have gaps between its marks, so its centre is a mean and needn't be a level. Weight in a distant band can pull a mark far out, and the centre too.", "Densities of states are of both spins, and are converged to about 5%, except beside narrow peaks and in dips. Those at the Fermi level are averaged over about 0.1 eV, so beside a steep edge they take in its tail.", "The rest of the states lies in shells that aren't named, such as most elements' outer s, or in no orbital, as between the atoms. Most metals' empty p shells aren't projected on, so their neighbours' counts and shares take in part of that weight.", "The empty d shell of Ca is projected on for the shares, and not for the counts.", "The d shell of Ca is wide enough to take in part of the neighbours' states, so its weight at the Fermi level can be too high."], "structure": {"origin_choice": 2, "cell": {"a": 4.242, "b": 12.789, "c": 9.504}, "sites": [["Ca", "2a", 0.25, 0.25, 0.2307], ["Ca", "4e", 0.25, 0.5571, 0.2532], ["Pd", "2a", 0.25, 0.25, 0.6924], ["Pd", "4e", 0.25, 0.1361, 0.9564], ["Pd", "4e", 0.25, 0.5897, 0.6343], ["Al", "2b", 0.25, 0.75, 0.0735], ["Al", "2b", 0.25, 0.75, 0.4712], ["Al", "4e", 0.25, 0.096, 0.5121], ["Al", "4e", 0.25, 0.5643, 0.9207]], "relaxed_in": "r²SCAN", "starting_structure": "a calculated one from the Alexandria database"}, "values": {"filled_shells": {"Pd 4d": {"electrons_per_atom": 9.4, "centre_eV": -3.61, "lower_mark_eV": -4.8, "upper_mark_eV": -2.4}, "Al 3p": {"electrons_per_atom": 2.3, "centre_eV": -2.9, "lower_mark_eV": -6.2, "upper_mark_eV": -0.4}}, "states_at_the_fermi_level_per_eV_per_atom": 0.44, "mean_states_per_eV_per_atom_in_ranges_from_the_fermi_level": {"−1.5 to 0 eV": 0.41, "−0.3 to 0 eV": 0.43, "0 to 0.3 eV": 0.44, "0 to 1.5 eV": 0.36}, "shares_at_the_fermi_level_percent": {"Al 3p": 52, "Ca 3d": 17, "Pd 4d": 16, "the rest": 16}, "states_at_the_fermi_level_per_eV_per_atom_of_its_element": {"Ca 3d": 0.36, "Pd 4d": 0.19, "Al 3p": 0.54}}, "ground_state": {"method": "r²SCAN", "program": "our DFT code", "energy_above_hull_meV_per_atom": 45, "magnetic_order": "none"}, "notes_on_the_results": {"notes": ["Within 1.5 eV of the Fermi level the density of states, per eV and atom and averaged over about 0.1 eV, is highest (0.46) at −0.45 eV. Within 1.5 eV of the Fermi level it is lowest (0.25) at +1.45 eV."]}, "run_times": {"this_property": ["Our DFT code, r²SCAN single point with density of states, 2 runs (28 atoms, 108 k-points, 672-point k-mesh for the density of states): 2.8 min each on 16 vCPUs (Intel Xeon).", "Of these, the runs added for the analysis of the shells (methods run: r²SCAN) used 45 vCPU-minutes.", "Of these, the runs added for the analysis of the Fermi level (methods run: r²SCAN) used 45 vCPU-minutes.", "A calculation may also rest on runs that weren't added for it."]}}